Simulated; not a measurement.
{"formula": "Sc3Ru3Ge2P", "space_group": "P-62m", "property": "relaxed structure and formation energy", "method": {"name": "r²SCAN", "program": "dft", "known_error": "On alloys and other crystals with few anions or none in our tests, it missed measured formation enthalpies by 0.05 eV per atom and volumes by 1.5% on average. Its competing phases and elements may have used one too. Put on one zero, their energies agreed within 0.13 meV per atom in nine of ten, but about one magnetic run in fifty ended in another state."}, "notes": ["A learned potential took the relaxation's first steps, and DFT finished it. No distortion of lower symmetry was looked for, except any that an order of spins or orbitals brings, so the crystal may be unstable against one.", "The hull is built from a list of measured and predicted phases of these elements, in the same method. Most of those were relaxed by a learned potential and then loosely by DFT, which in a few left the potential's cell as it was.", "In our tests the cohesive energies of 22 transition metals missed by 0.4 eV per atom on average, and a compound carries its elements' errors in proportion.", "The states at the Fermi level are averaged over about 0.1 eV.", "Our list of phases has no other structure of this formula, so none was compared."], "structure": {"cell": {"a": 6.858, "c": 3.465}, "sites": [["Sc", "3f", 0.3975, 0, 0], ["Ru", "3g", 0.7614, 0, 0.5], ["Ge", "2d", "1/3", "2/3", 0.5], ["P", "1a", 0, 0, 0]], "relaxed_in": "r²SCAN", "before_relaxation": {"source": "a calculated one from the Open Quantum Materials Database", "space_group": "P-62m", "cell": {"a": 6.887, "c": 3.486}, "sites": [["Sc", "3f", 0.399, 0, 0], ["Ru", "3g", 0.7608, 0, 0.5], ["Ge", "2d", "1/3", "2/3", 0.5], ["P", "1a", 0, 0, 0]]}}, "values": {"formation_energy_eV_per_atom": -0.994, "energy_above_hull_meV_per_atom": 13, "cohesive_energy_eV_per_atom": 5.67, "band_gap_eV": 0.0, "states_at_fermi_level_per_eV_per_atom": 0.4, "unenhanced_sommerfeld_coefficient_mJ_per_K2_per_mol_of_atoms": 0.94, "density_g_per_cm3": 7.23, "volume_Å3_per_atom": 15.68, "magnetic_order": "none", "dimensions_of_bonding": 3, "is_polar": false, "nearest_neighbours_Å": {"Ru–P": 2.38, "Ru–Ge": 2.67, "Sc–Ge": 2.72}, "neighbours": {"Sc": "4 Ge at 2.72 Å, 1 P at 2.73 Å, 6 Ru (4 at 2.94 and 2 at 3.04 Å) and 2 Sc at 3.47 Å", "Ru": "2 P at 2.38 Å (93° apart), 2 Ge at 2.67 Å, 2 Ru at 2.83 Å and 6 Sc (4 at 2.94 and 2 at 3.04 Å)", "Ge": "3 Ru at 2.67 Å and 6 Sc at 2.72 Å", "P": "6 Ru at 2.38 Å and 3 Sc at 2.73 Å [PRu₆Sc₃ tricapped trigonal prism]"}, "shortest_distances_of_other_pairs_Å": {"Ge–Ge": 3.47}, "lowest_mixture_of_other_formulas": [{"formula": "ScRuGe", "space_group": "P-62m", "share_of_atoms": 0.5, "formation_energy_eV_per_atom": -0.849, "structure_is_from": "the Materials Project"}, {"formula": "Sc3Ru3GeP2", "space_group": "P-62m", "share_of_atoms": 0.5, "formation_energy_eV_per_atom": -1.163, "structure_is_from": "OQMD"}], "energy_above_that_mixture_meV_per_atom": 13}, "notes_on_the_results": {"notes": ["The formation energy is relative to hcp Sc (ferromagnetic in r²SCAN, unlike the real metal; the moments lower that metal by about 40 meV per Sc atom), hcp Ru, diamond Ge and black P (measured enthalpies usually start from red P or else from white P, which lies higher).", "Weak moments appear on a coarse mesh of k-points, but not on the finest."]}, "run_times": {"relaxation_and_ground_state": ["The learned potential PET-MAD, first guess at the structure, which DFT may not use (9 atoms): 15 s on 4 vCPUs (AMD EPYC).", "r²SCAN single point, 11 runs: from 12 s (9 atoms, 250 k-points, light settings) to 53 s (9 atoms, 686 k-points, spin-polarised) on 4 vCPUs (AMD EPYC), summing to 5.4 min.", "r²SCAN single point, 3 runs (18 atoms, 180 k-points, spin-polarised, light settings): 24 to 60 s each on 16 vCPUs (AMD EPYC), summing to 2.0 min.", "r²SCAN relaxation (9 atoms, 396 k-points, spin-polarised, 5 steps): 16 s on 16 vCPUs (AMD EPYC).", "r²SCAN single point with band energies (9 atoms, 396 k-points, bands at 158 k-points): 19 s on 16 vCPUs (AMD EPYC).", "Together these used 64 vCPU-minutes."]}}